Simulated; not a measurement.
{"formula": "LaCo4Zn", "space_group": "P-6m2", "property": "magnetic ground state among collinear orders", "method": {"name": "r²SCAN", "program": "dft", "known_error": "On metals of V to Ni other than oxides and halides in our tests, it told rightly whether a magnet has a net moment or is an antiferromagnet in 82 of 96, made strong magnets' net moments 14% too large on average, and gave moments to 13 of 22 that have no magnetic order. Its competing phases and elements may have used any of our builds. Put on one zero, their energies agreed within 0.13 meV per atom in nine of ten, but about one magnetic run in fifty ended in another state."}, "notes": ["The moments are spins alone, and a site's is that within a sphere whose radius is about 0.4 of its atom's shortest bond.", "A label such as Co1 counts that element's sites, in the structure's order.", "Moments that are too large can reverse the polarisation's sign, as they do in iron.", "r²SCAN puts the magnetic metals Cr, Fe and Co too low in energy beside many of their compounds, so one that has been made can seem unstable, most of all where that element is among its competing phases.", "In our tests r²SCAN made most magnetic metals' net moments too large, a few by over half. A weak moment can be several times too large, and even a large one may not be real."], "caution": "Some of these results are doubtful; see the notes after them.", "values": {"magnetic_order": "ferromagnetic", "kind_of_order_is_decided_in_this_method": true, "net_moment_μB_per_formula_unit": 5.42, "magnetisation_T": 0.71, "site_moments_μB": {"La": -0.26, "Co1": 1.73, "Co2": 1.68, "Zn": -0.06}, "spin_polarisation_at_fermi_level_percent": -59, "list_of_orders": [{"order": "parallel spins", "energy_meV_per_magnetic_atom": 0}, {"order": "spins opposed in half of the Co1–Co2 pairs at 2.45 Å, none of the Co2–Co2 pairs at 2.50 Å and none at 2.61 Å", "energy_meV_per_magnetic_atom": 53}, {"order": "spins opposed in none of the Co1–Co2 pairs at 2.45 Å, none of the Co2–Co2 pairs at 2.50 Å and 2/3 at 2.61 Å", "energy_meV_per_magnetic_atom": 61}, {"order": "spins opposed in all of the Co1–Co2 pairs at 2.45 Å, none of the Co2–Co2 pairs at 2.50 Å and none at 2.61 Å", "energy_meV_per_magnetic_atom": 133}]}, "structure": {"cell": {"a": 5.113, "c": 3.954}, "sites": [["La", "1a", 0, 0, 0], ["Co", "1c", "1/3", "2/3", 0], ["Co", "3k", 0.4963, 0.5037, 0.5], ["Zn", "1e", "2/3", "1/3", 0]], "relaxed_in": "r²SCAN", "starting_structure": "a guess, made by putting other elements into another crystal's structure, and relaxing or resizing it with learned potentials"}, "ground_state": {"method": "r²SCAN", "program": "dft", "energy_above_hull_meV_per_atom": 132}, "notes_on_the_results": {"notes": ["By their coarse meshes of k-points, the list's energies can be several meV off.", "The polarisation is averaged over about 0.1 eV, and is negative since it favours the minority spin.", "The search of magnetic orders also led to another form, with space group Amm2 and 15.21 Å³ per atom, which is 10 meV per atom lower, and which the energy above the hull doesn't count. That form is ferromagnetic, with moments of up to 1.73 μB within atomic spheres.", "The opposed moments on La are too small to count in the order's name, and over 0.5 μB they would make it ferrimagnetic.", "This is the lowest state, but for one that is told of below, found from 11 collinear starts. The list's distances and energies, per Co, are from rougher runs with fewer k-points, on the structure relaxed from parallel spins. With the two compared states relaxed and with the full k-points, the best other state (spins opposed in 1/3 of the Co1–Co2 pairs at 2.45 Å, 2/3 of Co2–Co2 at 2.50 Å and none at 2.61 Å) lies 7.7 meV per Co higher. The list leaves out further states, from +68 up.", "The best other state, which lay at +68 meV per Co in the rougher runs, has relaxed into a structure that differs from the ground state's by a strain of up to 2.8% and shifts of up to 0.22 Å. A start with parallel spins that is relaxed from there ends in another form, 10 meV per atom below the one whose results are given here. So the difference between the orders holds a change of structure, and isn't only a coupling of the spins."]}}